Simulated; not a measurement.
{"formula": "Rb3MgBr5", "space_group": "I4/mcm", "property": "electric field gradients and quadrupole couplings", "method": {"name": "r²SCAN+rVV10", "program": "dft", "known_error": "In our tests on 74 crystals, 83 quadrupole couplings of various elements lay typically 10% from the measured ones, and within 25% four times in five, though small ones can be far off."}, "notes": ["The gradients are for atoms at rest. Vzz is the tensor's principal value of largest size. A coupling is the size of eQVzz/h, for the isotope's tabulated quadrupole moment Q (Stone, IAEA, INDC(NDS)-0833, 2021). A site's number counts its element's sites in the structure's order.", "The remaining notes are on the crystal's structure and ground state.", "The gap of a halide in r²SCAN+rVV10 is typically 25 to 35% too narrow, by our tests."], "values": {"sites": {"Rb1": {"Vzz_1e21_V_per_m2": -1.19, "asymmetry": 0.0, "isotope": "87Rb", "quadrupole_coupling_size_MHz": 3.86, "highest_NQR_line_MHz": 1.93}, "Rb2": {"Vzz_1e21_V_per_m2": -3.75, "asymmetry": 0.21, "isotope": "87Rb", "quadrupole_coupling_size_MHz": 12.1, "highest_NQR_line_MHz": 6.1}, "Mg": {"Vzz_1e21_V_per_m2": -0.41, "asymmetry": 0.0, "isotope": "25Mg", "quadrupole_coupling_size_MHz": 1.97, "highest_NQR_line_MHz": 0.591}, "Br1": {"Vzz_1e21_V_per_m2": 1.16, "asymmetry": 0.0, "Vzz_axis": "along c (towards a neighbouring Rb)", "isotope": "79Br", "quadrupole_coupling_size_MHz": 8.67, "highest_NQR_line_MHz": 4.34}, "Br2": {"Vzz_1e21_V_per_m2": 10.5, "asymmetry": 0.06, "Vzz_axis": "towards a neighbouring Mg", "isotope": "79Br", "quadrupole_coupling_size_MHz": 78.7, "highest_NQR_line_MHz": 39.4}}}, "structure": {"cell": {"a": 9.033, "c": 15.218}, "sites": [["Rb", "4a", 0, 0, 0.25], ["Rb", "8h", 0.1553, 0.6553, 0], ["Mg", "4b", 0, 0.5, 0.25], ["Br", "4c", 0, 0, 0], ["Br", "16l", 0.1526, 0.6526, 0.3498]], "relaxed_in": "r²SCAN+rVV10", "starting_structure": "a calculated one from the Alexandria database"}, "ground_state": {"method": "r²SCAN+rVV10", "program": "dft", "energy_above_hull_meV_per_atom": 10, "magnetic_order": "none"}, "notes_on_the_results": {"notes": ["By Löwdin's projections, Br1's p orbital along the axis of Vzz holds 1.94 electrons, and the two across it 1.93 each on average; Br2's p orbital along the axis of Vzz holds 1.86 electrons, and the two across it 1.95 each on average. These counts move charge from anions to cations, so they compare only between sites with like neighbours, and to about 0.03 electron. In our tests an imbalance of under 0.2 electron followed the gradient poorly."]}, "run_times": {"this_property": ["r²SCAN+rVV10 single point with electric field gradients (18 atoms, 75 k-points): 20 s on 4 vCPUs (AMD EPYC).", "r²SCAN+rVV10 single point (18 atoms, 75 k-points): 23 s on 4 vCPUs (AMD EPYC).", "Together these used 2.9 vCPU-minutes."]}}